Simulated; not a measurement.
{"formula": "C17H18BrO2P", "space_group": "P-1", "property": "orbital make-up of the electronic states", "method": {"name": "r²SCAN+rVV10, with Löwdin's projections of the states", "program": "our DFT code", "known_error": "In our tests on 61 crystals, our DFT code and VASP agreed within 0.05 eV on a centre and 1 point on a share nine times in ten, but another choice of orbitals often changes a share by 10 to 60% of itself, and typically moves a centre by 0.1 eV, or by 0.3 for an early metal's d and 0.7 for a metal's p."}, "notes": ["Our DFT code projects the states on free atoms' orbitals, made orthogonal by Löwdin's method, and our own script averages over energy, so counts and shares are approximate.", "A shell's centre is the mean energy of the middle 80% of its filled states, over all its element's atoms, and its marks are the means around their 10% and 90% points. Its count includes its share of the bonds, so a formally empty shell has one too.", "What a shell has below the lowest energy that is counted, as in the 2s bands of N, O and F, is left out, so its count can be short.", "Energies are from the valence-band top, and states are counted down to −12 eV. A shell may have gaps between its marks, so its centre is a mean and needn't be a level. Weight in a distant band can pull a mark far out, and the centre too.", "The shares of the highest filled and the lowest empty state are means over any states that are degenerate with them. Those within 0.3 eV can differ, since a flatter band nearby can outweigh that state.", "The rest of the states lies in shells that aren't named, such as most elements' outer s, or in no orbital, as between the atoms.", "These states are calculated without spin–orbit coupling, which would split Br 4p.", "The remaining notes are on the crystal's structure and ground state.", "In a crystal of molecules, the gap in r²SCAN+rVV10 was typically 35 to 45% narrower than by G₀W₀ in our tests."], "values": {"filled_shells": {"C 2p": {"electrons_per_atom": 2.9, "centre_eV": -4.12, "lower_mark_eV": -8.8, "upper_mark_eV": -0.7}, "H 1s": {"electrons_per_atom": 0.7, "centre_eV": -5.11, "lower_mark_eV": -10.0, "upper_mark_eV": -2.5}, "P 3p": {"electrons_per_atom": 1.9, "centre_eV": -5.39, "lower_mark_eV": -9.7, "upper_mark_eV": -2.6}, "O 2p": {"electrons_per_atom": 4.9, "centre_eV": -2.5, "lower_mark_eV": -6.7, "upper_mark_eV": -0.3}, "Br 4p": {"electrons_per_atom": 5.0, "centre_eV": -1.96, "lower_mark_eV": -5.2, "upper_mark_eV": -0.3}}, "shares_within_0.3_eV_of_the_valence_band_top_percent": {"C 2p": 47, "O 2p": 31, "Br 4p": 19, "H 1s": 2, "the rest": 2}, "shares_within_0.3_eV_of_the_conduction_band_bottom_percent": {"C 2p": 81, "P 3p": 3, "Br 4p": 2, "H 1s": 1, "O 2p": 1, "the rest": 11}, "shares_of_the_highest_filled_state_percent": {"C 2p": 58, "Br 4p": 33, "O 2p": 7, "H 1s": 1, "the rest": 2}, "shares_of_the_lowest_empty_state_percent": {"C 2p": 80, "Br 4p": 3, "P 3p": 3, "H 1s": 2, "O 2p": 1, "the rest": 11}}, "structure": {"cell": {"a": 8.233, "b": 8.173, "c": 11.436, "alpha": 95.92, "beta": 91.09, "gamma": 99.8}, "sites": [["C", "2i", 0.0052, 0.0669, 0.341], ["C", "2i", 0.0535, 0.9722, 0.14], ["C", "2i", 0.0816, 0.1558, 0.8606], ["C", "2i", 0.0972, 0.0846, 0.2406], ["C", "2i", 0.1304, 0.0606, 0.6598], ["C", "2i", 0.1675, 0.6554, 0.4342], ["C", "2i", 0.1742, 0.1717, 0.7605], ["C", "2i", 0.1723, 0.6324, 0.8917], ["C", "2i", 0.1874, 0.5403, 0.3397], ["C", "2i", 0.2212, 0.6337, 0.5466], ["C", "2i", 0.2594, 0.4016, 0.3581], ["C", "2i", 0.2948, 0.4971, 0.5652], ["C", "2i", 0.3134, 0.3806, 0.4713], ["C", "2i", 0.3595, 0.6837, 0.9039], ["C", "2i", 0.4111, 0.7638, 0.0293], ["C", "2i", 0.4123, 0.8132, 0.8197], ["C", "2i", 0.4504, 0.1607, 0.2408], ["H", "2i", 0.0383, 0.1539, 0.4193], ["H", "2i", 0.1178, 0.2405, 0.9397], ["H", "2i", 0.1239, 0.9872, 0.0615], ["H", "2i", 0.1108, 0.7621, 0.419], ["H", "2i", 0.1101, 0.7396, 0.9094], ["H", "2i", 0.1331, 0.5427, 0.9542], ["H", "2i", 0.1353, 0.5732, 0.8029], ["H", "2i", 0.148, 0.5576, 0.2514], ["H", "2i", 0.2033, 0.0708, 0.5821], ["H", "2i", 0.2071, 0.7243, 0.6202], ["H", "2i", 0.2812, 0.27, 0.7632], ["H", "2i", 0.3404, 0.4836, 0.6527], ["H", "2i", 0.3238, 0.8963, 0.8093], ["H", "2i", 0.3732, 0.2757, 0.4859], ["H", "2i", 0.3558, 0.6813, 0.0924], ["H", "2i", 0.3703, 0.884, 0.0468], ["H", "2i", 0.4548, 0.2163, 0.9586], ["H", "2i", 0.4575, 0.4393, 0.103], ["P", "2i", 0.2664, 0.2543, 0.2309], ["O", "2i", 0.2546, 0.3306, 0.1182], ["O", "2i", 0.424, 0.5347, 0.8775], ["Br", "2i", 0.4305, 0.9882, 0.3452]], "relaxed_in": "r²SCAN+rVV10", "starting_structure": "a measured one from the Crystallography Open Database"}, "ground_state": {"method": "r²SCAN+rVV10", "program": "our DFT code", "energy_above_hull_meV_per_atom": 186, "magnetic_order": "none"}, "run_times": {"this_property": ["Our DFT code, r²SCAN+rVV10 single point with density of states (78 atoms, 3×3×3 k-mesh, 245-point k-mesh for the density of states): 2.0 min on 16 vCPUs (AMD EPYC)."]}}